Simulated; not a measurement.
{"formula": "Fe2RuSi", "space_group": "F-43m", "property": "magnetocrystalline anisotropy and orbital moments", "method": {"name": "r²SCAN with spin–orbit coupling, by second variation with a local stand-in for r²SCAN's exchange–correlation kernel in the spins' response", "program": "dft", "known_error": "We haven't tested its orbital moments against measurements."}, "notes": ["Orbital moments are means over a site's atoms, within atomic spheres, in second variation, and positive where parallel to the atom's spin.", "The finest k-mesh has 729 points, with 40 empty bands and a smearing of 0.1 eV.", "An element's sites are numbered as they come in the structure.", "The remaining notes are on the crystal's structure and ground state.", "r²SCAN puts the magnetic metals Cr, Fe and Co too low in energy beside many of their compounds, so one that has been made can seem unstable, most of all where that element is among its competing phases.", "r²SCAN can give a metal moments that are too large, or that the real one lacks, and can choose the wrong order."], "structure": {"cell": {"a": 5.763}, "sites": [["Fe", "4a", 0, 0, 0], ["Fe", "4c", 0.25, 0.25, 0.25], ["Ru", "4b", 0.5, 0.5, 0.5], ["Si", "4d", 0.75, 0.75, 0.75]], "relaxed_in": "r²SCAN", "starting_structure": "a calculated one from the Open Quantum Materials Database"}, "values": {"anisotropy_constant_MJ_per_m3": null, "spin_magnetisation_T": 1.29, "orbital_moments_μB": {"spins along a": {"Fe1": 0.043, "Fe2": 0.042, "Ru": 0.002}}}, "measured": ["Measured on Fe2RuSi (Fm-3m): saturation moment per atom 1.218 μB (saturation magnetization at 5 K)."], "ground_state": {"method": "r²SCAN", "program": "dft", "energy_above_hull_meV_per_atom": 33, "magnetic_order": "ferromagnetic"}, "notes_on_the_results": {"notes": ["Spin–orbit coupling is added to the collinear state by second variation. In r²SCAN the spin moments within atomic spheres are Fe1 2.21, Fe2 2.93, Ru 0.40, Si −0.05 μB.", "The crystal and its order are cubic, so to second order in the coupling no direction is favoured. The fourth-order constant that is left isn't calculated. In a metal it is usually some hundredths of a MJ/m³, but can be much more where an atom has a large orbital moment."]}, "run_times": {"this_property": ["r²SCAN single point with force-theorem magnetic anisotropy (4 atoms, 9×9×9 k-mesh, spin-polarised): 20 s on 4 vCPUs (Intel Xeon)."]}}